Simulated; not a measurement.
{"material": "amorphous Si₅₉C₃₀H₁₁ at 2.535 g/cm³", "nominal_atomic_percent": {"C": 30.0, "H": 11.0, "Si": 59.0}, "how_its_cells_were_made": "Learned potentials (NEPs) cooled 6 melts of about 109 atoms (starting temperature 3100 to 3700 K) at 7.1 to 120 K/ps, at the stated density. Of several coolings of each, the amorphous one of lowest energy was annealed by the learned potential PET-MAD. The amorphous ones were 3 from NEP89 and 3 from the NEP fitted to PBEsol. VASP, in r²SCAN+rVV10 without spin, then relaxed each glass's atoms at 0 K. Springs hindered gas molecules from forming while it was hot. The density is an input. So fast a quench leaves far more dangling bonds than a real film has, and the composition may really crystallise or unmix.", "cell": "Number 1 of 6. One cell's values scatter about the glass's.", "atoms_in_the_cell": {"C": 32, "H": 12, "Si": 63}, "structure": {"method": "A learned potential's quench, last relaxed in r²SCAN+rVV10 by our DFT code.", "cubic_cell_side_angstrom": 11.236, "positions_angstrom": {"C": [[1.76, 8.95, 6.02], [9.19, 10.48, 10.35], [5.13, 9.93, 7.99], [0.94, 5.6, 8.98], [10.31, 7.15, 6.82], [7.47, 6.39, 6.34], [10.79, 3.06, 10.24], [10.72, 10.19, 7.42], [7.98, 8.96, 8.26], [2.09, 6.28, 6.04], [3.36, 0.73, 11.19], [4.08, 9.0, 10.96], [5.93, 5.13, 0.53], [9.91, 7.38, 10.08], [5.45, 2.24, 0.53], [3.29, 7.57, 8.55], [2.93, 3.81, 10.6], [9.05, 5.03, 8.74], [5.39, 10.51, 1.62], [6.59, 3.74, 7.27], [3.76, 4.68, 7.89], [4.75, 1.79, 8.76], [0.39, 4.74, 1.06], [6.31, 6.45, 8.93], [7.26, 8.29, 0.2], [4.64, 0.69, 5.83], [8.47, 3.23, 1.43], [2.99, 3.1, 2.22], [2.62, 10.73, 8.41], [7.25, 0.81, 7.5], [7.7, 2.5, 9.91], [6.4, 10.98, 10.2]], "H": [[0.83, 0.42, 2.52], [1.47, 10.17, 10.64], [2.2, 2.49, 8.39], [8.85, 9.11, 5.74], [0.15, 7.46, 4.42], [4.91, 8.1, 2.72], [2.52, 10.03, 1.78], [0.84, 2.14, 1.12], [7.16, 0.01, 4.83], [0.31, 3.03, 3.23], [6.35, 4.01, 4.72], [0.91, 8.37, 9.17]], "Si": [[9.95, 3.98, 0.48], [9.19, 6.66, 3.04], [4.46, 6.11, 8.91], [4.97, 4.35, 6.48], [7.95, 8.59, 2.11], [1.78, 7.21, 9.56], [9.48, 8.85, 7.08], [5.79, 9.3, 2.97], [3.58, 2.54, 0.58], [3.79, 9.26, 9.09], [6.84, 6.51, 10.8], [7.92, 0.66, 10.78], [6.56, 1.0, 5.78], [1.8, 0.23, 3.64], [9.13, 6.21, 5.53], [0.63, 7.47, 5.82], [5.76, 1.09, 2.02], [3.9, 2.48, 5.43], [3.66, 10.42, 0.91], [3.13, 7.43, 0.46], [1.97, 5.01, 7.39], [5.91, 9.57, 0.08], [10.43, 6.29, 8.51], [8.98, 5.76, 10.52], [2.15, 7.31, 2.76], [6.53, 2.28, 8.4], [2.02, 0.2, 10.03], [11.02, 8.08, 0.19], [4.62, 10.21, 4.81], [7.34, 3.24, 5.59], [4.21, 0.29, 7.66], [1.04, 4.33, 10.46], [6.81, 10.47, 8.43], [1.14, 3.3, 2.03], [6.88, 3.4, 0.24], [8.25, 4.42, 2.91], [5.06, 1.02, 10.41], [4.12, 5.33, 11.05], [7.41, 5.26, 7.86], [9.3, 3.21, 9.04], [4.1, 4.16, 3.34], [3.68, 1.66, 3.24], [3.46, 3.15, 8.9], [10.12, 11.23, 8.87], [6.85, 7.66, 7.57], [5.14, 8.72, 6.46], [3.05, 7.75, 6.7], [0.07, 1.27, 10.43], [9.33, 10.65, 2.65], [1.58, 3.35, 5.71], [1.32, 10.4, 7.09], [10.46, 10.56, 0.53], [1.04, 1.1, 5.63], [9.49, 3.9, 4.91], [8.13, 1.34, 1.84], [2.43, 9.32, 4.27], [8.55, 8.75, 10.05], [6.03, 5.17, 2.54], [5.85, 6.35, 5.25], [0.1, 6.48, 1.88], [9.02, 1.47, 7.44], [2.37, 5.37, 4.41], [10.19, 0.2, 5.88]]}}, "density": {"method": "It's an input.", "g_per_cm3": 2.54}, "pressure": {"method": "The static pressure at that density, in r²SCAN+rVV10 by our DFT code.", "known_error": "It was within 1.5 GPa of VASP's in 19 films. It depends on the quench, and isn't a prediction of a deposited film's stress.", "gpa": -1.7}, "thermal_conductivity": {"method": "Calculated by the harmonic theory of Allen and Feldman, in r²SCAN+rVV10 without spin, by our plane-wave PAW DFT code. That relaxed the cell's atoms again at its volume, to 0.003 eV/Å, and found its force constants by perturbation theory, at 500 eV and the k-point (¼, ¼, ¼). They were interpolated to 4×4×4 wavevectors. The long-ranged forces of the Born charges are left out in this cell, where the filled and empty levels at that k-point, which may be a defect's, lie within 0.5 eV, and the levels there are smeared by 0.05 eV. A mode's diffusivity sums its couplings to the others by the heat flux, and we gave that sum's delta function a Gaussian's standard deviation of 1.5 meV, which is four spacings of the lower half of the modes. The modes have Bose–Einstein statistics, and the structure is frozen at every temperature. Anharmonicity, the long free paths of sound waves, any electrons' heat and a film's interfaces are left out.", "known_error": "It failed its check, and can read far too low. For 17 films of silicon nitride, silicon and carbon at room temperature, it gave a median 0.7 of the measured value, and 0.4 to 1.0 for eight in ten. It told them apart no better than one constant does. Hydrogenated silicon came out at a third of the measured value, and a bulk diamond-like carbon at under a tenth. Three carbon films read 0.8 to 1.5 at room temperature, and 0.4 to 0.9 at 100 K.", "cautions": ["Some of these results are doubtful; see the notes after them."], "at_300_k_w_per_m_k": 0.844, "along_x_y_and_z_at_300_k_w_per_m_k": [0.859, 1.03, 0.643], "by_temperature_w_per_m_k": {"100 K": 0.4, "150 K": 0.587, "200 K": 0.71, "250 K": 0.79, "300 K": 0.844, "400 K": 0.908, "500 K": 0.943, "600 K": 0.964}, "notes_on_the_results": {"cautions": ["In this cell, halving or doubling the Gaussian changes the value at 100 K by 17%."]}}, "run_times": ["r²SCAN+rVV10 relaxation, perturbation theory and Allen–Feldman sums in our DFT code (107 atoms): 678 s on 16 vCPUs (AMD EPYC)."]}